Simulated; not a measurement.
{"material": "amorphous Cu₅₈Si₂₈P₁₄", "nominal_atomic_percent": {"Cu": 58.0, "P": 14.0, "Si": 28.0}, "how_its_cells_were_made": "The learned potential PET-MAD-S 1.6 cooled 6 melts of about 100 atoms (starting temperature 1100 to 1200 K) at 12 to 13 K/ps, with its pressure corrected to DFT's, to 45% of their starting temperature, and then to 300 K in a few ps. VASP, in r²SCAN at one k-point, without spin, then relaxed each glass's atoms and volume at 0 K. So fast a quench leaves more disorder than a real glass has, and the composition may really crystallise or unmix.", "cell": "Number 1 of 6. One cell's values scatter about the glass's.", "atoms_in_the_cell": {"Cu": 58, "P": 14, "Si": 28}, "structure": {"method": "A learned potential's quench, relaxed in r²SCAN by VASP.", "cubic_cell_side_angstrom": 11.178, "positions_angstrom": {"Cu": [[9.96, 3.56, 1.52], [8.82, 7.69, 1.94], [1.19, 0.57, 2.9], [2.04, 3.48, 10.28], [0.11, 4.85, 8.8], [9.86, 4.2, 4.13], [8.06, 5.96, 4.35], [7.33, 8.49, 3.78], [7.63, 3.65, 2.62], [4.64, 3.05, 2.53], [4.21, 3.31, 8.88], [8.96, 1.4, 8.33], [7.71, 6.9, 6.62], [8.7, 10.71, 0.66], [6.92, 9.07, 7.7], [1.68, 6.74, 8.56], [9.62, 8.55, 10.9], [6.91, 6.06, 1.75], [6.07, 4.72, 10.46], [8.66, 10.67, 6.66], [10.82, 10.82, 10.44], [3.37, 10.57, 9.24], [5.04, 7.57, 6.84], [3.52, 5.45, 10.27], [5.31, 1.14, 10.1], [6.67, 0.41, 7.94], [10.23, 6.8, 7.25], [5.56, 5.03, 3.62], [8.26, 10.82, 4.17], [2.98, 2.63, 6.52], [1.01, 9.84, 6.55], [2.67, 2.07, 1.41], [0.41, 3.92, 6.39], [2.46, 2.84, 3.9], [0.07, 2.14, 4.56], [0.05, 2.08, 9.05], [2.77, 8.21, 3.15], [10.6, 11.01, 5.08], [4.63, 10.1, 6.95], [9.4, 1.87, 10.89], [4.92, 5.19, 6.18], [3.13, 8.07, 10.19], [4.92, 8.83, 4.47], [6.82, 2.51, 0.46], [6.45, 6.62, 8.77], [1.64, 0.97, 10.68], [6.9, 9.32, 10.36], [5.44, 7.17, 11.04], [5.84, 11.11, 3.57], [10.27, 6.04, 0.26], [2.1, 0.57, 5.13], [6.22, 11.01, 0.97], [4.93, 7.36, 2.43], [8.78, 10.14, 9.08], [6.42, 2.34, 4.35], [0.97, 9.16, 9.05], [4.68, 1.0, 5.55], [9.89, 0.59, 2.65]], "P": [[7.5, 0.65, 10.16], [4.48, 3.37, 4.88], [5.06, 8.56, 9.04], [6.01, 4.5, 8.1], [1.33, 5.37, 0.51], [9.11, 5.47, 2.34], [6.03, 6.87, 4.85], [0.96, 4.62, 4.18], [7.68, 1.82, 6.31], [9.25, 5.1, 6.17], [11.09, 8.04, 5.52], [1.37, 9.61, 2.1], [10.83, 7.17, 9.45], [9.47, 3.57, 9.14]], "Si": [[7.9, 6.63, 10.76], [9.65, 8.92, 4.01], [10.7, 10.89, 7.98], [4.44, 1.1, 7.9], [2.93, 6.41, 6.56], [8.61, 7.8, 8.71], [0.68, 1.48, 6.75], [6.68, 8.67, 1.4], [10.36, 9.49, 1.83], [7.5, 1.25, 2.45], [2.83, 8.61, 7.63], [2.31, 4.55, 7.96], [4.47, 9.79, 2.19], [0.15, 1.74, 1.13], [1.15, 3.82, 2.07], [3.79, 0.1, 0.43], [2.31, 1.72, 8.6], [1.87, 9.81, 11.12], [6.55, 10.1, 5.61], [4.75, 5.18, 1.33], [8.37, 4.23, 11.02], [8.91, 2.05, 4.36], [2.88, 9.56, 5.22], [1.65, 6.81, 4.6], [3.6, 0.78, 3.22], [2.96, 6.88, 1.06], [4.41, 3.06, 0.11], [8.0, 3.74, 7.41]]}}, "density": {"method": "The volume that VASP's r²SCAN gave after the learned potential's quench.", "known_error": "Against 31 measured amorphous metals it was 3% high on average, and its root-mean-square error in a change was 9%.", "g_per_cm3": 5.83}, "resistivity": {"method": "Calculated by the Kubo–Greenwood formula, in r²SCAN without spin, by our plane-wave PAW DFT code, at 500 eV on a shifted 3×3×3 mesh. The formula's delta function is broadened to a half-width of 0.1 eV at 1/e of its height. The conductivity is averaged over the axes. The structure is VASP's relaxed one, with no thermal motion, so the temperature enters only by the Fermi function. Spin–orbit coupling, localisation beyond the cell, and a real sample's impurities, voids and surfaces are left out.", "known_error": "It narrowly missed our bar on 93 measured amorphous metals with under 40% of Mn, Fe and Co. It was about 10% low on average, and the root-mean-square error of the logarithm was 26% (32% among films), against 53% for one constant. By a split made afterwards, the 71 that are based on transition metals give 21% against 28%, with 83% of clearly different pairs in the right order, where our bar is 85%. All ten that measure over 300 µΩ cm came out at 0.4 to 0.7 of that. Only one of the 93 held nitrogen, and none was a boride or phosphide of an early transition metal.", "cautions": ["Some of these results are doubtful; see the notes after them."], "at_300_k_microohm_cm": 186.0, "at_other_broadenings_microohm_cm": {"0.05 eV": 233.0, "0.2 eV": 171.0, "0.4 eV": 180.0}, "notes_on_the_results": {"cautions": ["In this cell, the program found no broadening at which the conductivity is level at 300 K.", "Halving or doubling the broadening changes it by over a fifth, so it isn't converged.", "Among the checked alloys that were calculated at 100 to 200 µΩ cm, one constant did as well as this method (22%), so a small difference from another such alloy may not be real."]}}, "density_of_states": {"method": "Our sums over the same levels, in r²SCAN without spin, by our plane-wave PAW DFT code, each broadened by exp(−x²/s²) with s = 0.15 eV, and counting both spins.", "known_error": "It wasn't checked against measurements. A measured Sommerfeld coefficient is larger than the bare one, by the electrons' coupling to vibrations and spins.", "at_the_fermi_level_per_ev_and_atom": 0.28}, "run_times": ["r²SCAN ground state and Kubo–Greenwood sums in our DFT code (100 atoms): 281 s on 16 vCPUs (AMD EPYC)."]}